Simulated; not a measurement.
{"formula": "Ba2PdZn2", "space_group": "C2/m", "property": "electric field gradients and quadrupole couplings", "method": {"name": "r²SCAN", "program": "our DFT code", "known_error": "In our tests on 74 crystals, 83 quadrupole couplings of various elements lay typically 10% from the measured ones, and within 25% four times in five, though small ones can be far off."}, "notes": ["The gradients are for atoms at rest. Vzz is the tensor's principal value of largest size. A coupling is the size of eQVzz/h, for the isotope's tabulated quadrupole moment Q (Stone, IAEA, INDC(NDS)-0833, 2021). A site's number counts its element's sites in the structure's order.", "The gradient at Pd is what is left of large parts that cancel. In our repeats of gradients over 0.3 × 10²¹ V/m² that passed our other checks, our DFT code's and VASP's sizes differed by over a quarter at 3 of 36 sites of Pd and 12 of 55 of Pt."], "caution": "Some of these results are doubtful; see the notes after them.", "structure": {"cell": {"a": 12.123, "b": 4.428, "c": 12.264, "beta": 113.3}, "sites": [["Ba", "4i", 0.0889, 0, 0.3889], ["Ba", "4i", 0.2992, 0, 0.8654], ["Pd", "4i", 0.4274, 0, 0.1807], ["Zn", "4i", 0.0364, 0, 0.9099], ["Zn", "4i", 0.3742, 0, 0.3657]], "relaxed_in": "r²SCAN", "starting_structure": "a calculated one from the Alexandria database"}, "values": {"sites": {"Ba1": {"Vzz_1e21_V_per_m2": -4.94, "asymmetry": 0.84, "isotope": "137Ba", "quadrupole_coupling_size_MHz": 28.2, "highest_NQR_line_MHz": 15.7}, "Ba2": {"Vzz_1e21_V_per_m2": -6.84, "asymmetry": 0.16, "isotope": "137Ba", "quadrupole_coupling_size_MHz": 39.1, "highest_NQR_line_MHz": 19.6}, "Pd": {"Vzz_1e21_V_per_m2": 6.7, "asymmetry": 0.51, "isotope": "105Pd", "quadrupole_coupling_size_MHz": 107, "highest_NQR_line_MHz": 30.6}, "Zn1": {"Vzz_1e21_V_per_m2": 6.53, "asymmetry": 0.17, "Vzz_axis": "at 90° to its shortest bond (to Pd)", "isotope": "67Zn", "quadrupole_coupling_size_MHz": 19.3, "highest_NQR_line_MHz": 5.74}, "Zn2": {"Vzz_1e21_V_per_m2": -5.28, "asymmetry": 0.33, "Vzz_axis": "towards a neighbouring Pd", "isotope": "67Zn", "quadrupole_coupling_size_MHz": 15.6, "highest_NQR_line_MHz": 4.58}}}, "ground_state": {"method": "r²SCAN", "program": "our DFT code", "energy_above_hull_meV_per_atom": 30, "magnetic_order": "none"}, "notes_on_the_results": {"notes": ["At Ba1, Ba2 and Pd, a coarser mesh of k-points may change the gradient by up to a quarter, or by 0.04 × 10²¹ V/m² where it is small.", "Where the asymmetry is near 1, Vzz's sign and axis say little."]}, "run_times": {"this_property": ["Our DFT code, r²SCAN single point with electric field gradients, 2 runs (10 atoms): 27 s (675 k-points) and 48 s (1,458 k-points) on 16 vCPUs (AMD EPYC)."]}}